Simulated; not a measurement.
{"fragment": "RuCp2", "formula": "RuC10H10", "covered_by": "H*, 16 in the cell, or 10.1 a nm²", "abbreviations": {"Cp": "cyclopentadienyl, C5H5"}, "face": "Ru(0001)", "about": "Part of a network of reactions for the thermal atomic layer deposition of Ru on itself. The slab was cut from the crystal at rev-vdW-DF2's lattice (a = 2.711, c = 4.276 Å), and is 6.4 Å thick, with its lowest 50% of atoms held. In rev-vdW-DF2's tests of this slab with Cl, CO and an adatom, a finer k-mesh than the energies' moved an energy of adsorption by up to 0.01 eV (0.5%), a wider cell (where the site was the same) by 0.01 eV (0.6%), and more held layers by 0.07 eV (3.3%), where the percentages are of those energies' mean size.", "method": "Plane-wave PAW DFT in our DFT code. rev-vdW-DF2 made the structures and vibrations, from starts that learned potentials proposed, and r²SCAN+rVV10, optB88-vdW and RPBE are single points on those structures. optB88-vdW is close kin to rev-vdW-DF2, so their agreement shows little. RPBE has no dispersion, so it binds large fragments too weakly, to the slab and to each other. A star marks what is adsorbed. Energies are electronic, with no zero-point energy unless they say so. PET-MAD ran with D3 dispersion. The slab is Ru100, with its lowest 50 atoms held, in a cell of 1.59 nm² by 27.5 Å, with a dipole correction. Its k-mesh is 2×2 shifted for structures and 3×3 shifted for energies, which are extrapolated from a Gaussian smearing of 0.2 eV. Each energy had a search for lower electronic states. rev-vdW-DF2's also tested for a magnet, and the other methods have spin only where it found one. In a bond or a structure the slab's atoms are marked (s) and the layer's (l), and z is from the slab's highest atom under the layer alone. Atoms count as bonded within 1.22 times the sum of their covalent radii plus 0.1 Å, and hollows of different stacking aren't told apart. Wavenumbers are with the slab held still, so by the reduced mass the stretch of a bond to one of its atoms is too low, by up to about half where that atom is much the lighter. The layer is held still too, so the stretch of a heavy atom's bond to one of its light atoms can be several times too low. The layer's copies are spectators, and whatever the equation names is added to them. Every structure has that same count, which stay whole on the slab but are arranged anew, and its energy is taken against the layer alone, as its own search arranged it, which needn't be the lowest way. What is added can squeeze the spectators into the rest of a small cell, which can cost more than on a wide face at this coverage. Only a metal atom that is added, bare or in a complex, may bond to spectators, and not if one of its ligands is their like. Any other bond to one counts as another species, and so as another step. Whether such a layer would form, or last at a process's temperature, isn't tested here.", "the_layer_alone_in_rev-vdW-DF2": {"copies_by_their_bonds": {"H to 3 Ru": 16}}, "known_errors": ["Against 9 binding energies of H, O and small molecules on Ru, Rh and Ir, derived from measurements, the mean absolute error was 0.33 eV (29% of the mean size) in rev-vdW-DF2, 0.49 (43%) in r²SCAN+rVV10, 0.33 (29%) in optB88-vdW and 0.29 (25%) in RPBE. In rev-vdW-DF2, all of them were too strong. RPBE's error is mostly that of NH₃ and two alkanes, which it binds too weakly or not at all. In rev-vdW-DF2, 7 differences between them of over 0.2 eV (0.61 on average) were 25% off, and 100% had the right sign. So rev-vdW-DF2 missed our pass mark (0.2 eV and 25%, with differences under 50% off and 85% right in sign). Trends between faces are barely tested. No measured case had a halogen, a precursor or a large ligand, or was on Mo or a compound.", "In all 26 whole reactions that were checked against tabulated enthalpies (of metal halides, carbonyls and RuO₄), all four methods put the way from the gaseous precursor to the film too far uphill, by a mean 1.6 to 1.9 eV a molecule (47% to 57% of the mean size). Their spread doesn't show this error, and how it's shared among the steps is unknown.", "That check is of clean faces. Among spectators only two values were checked, water's binding among O on Ru and CO's barrier to burning among O on Rh (with 0.44 of a layer, against the measured 0.5), and the mean absolute error was 0.18 eV (20% of the mean size) in rev-vdW-DF2, 0.33 (37%) in r²SCAN+rVV10, 0.18 (21%) in optB88-vdW and 0.27 (30%) in RPBE. These are too few for a pass.", "A lower arrangement may exist. A fragment that is no step's reactant has seldom had such a start.", "Of 161 random states and tops on covered faces, a search twice as long from another seed found one lower by over 0.1 eV for 29 (18%), by 1.12 eV at most, and only a higher one for 25. It found one for 1 of the 2 that had none.", "In 14 random cases with no spin in the narrower cells, VASP's r²SCAN+rVV10 gave the saddles' heights over their two ends within 0.008 eV of this program's on average (1.0% of their mean size), and 0.04 eV at worst."], "search": "The learned potential PET-MAD relaxed 56 starts, and then 32 changes to the lowest. The starts brought the free molecule down onto the layer or into a hole in it, or took its poses from the clean face, so a lower form may lie behind a barrier. Another learned potential relaxed the lowest again. DFT relaxed 7 of the proposed structures.", "reaction": "RuCp2(g) → RuCp2*", "its_energy_eV": {"covered": {"rev-vdW-DF2": -0.94, "r²SCAN+rVV10": -1.23, "optB88-vdW": -0.89, "RPBE": 0.63, "range": "1.86 eV, 202% of their mean size (0.34 eV without RPBE)", "signs": "differ, but only by RPBE's"}, "clean": {"rev-vdW-DF2": -1.12, "r²SCAN+rVV10": -1.43, "optB88-vdW": -1.06, "RPBE": 0.53}}, "rise_from_the_clean_face_eV": {"rev-vdW-DF2": 0.18, "r²SCAN+rVV10": 0.2, "optB88-vdW": 0.17, "RPBE": 0.1, "range": "0.10 eV, 62% of their mean size (0.03 eV without RPBE)", "signs": "agree"}, "in_rev-vdW-DF2": {"bonded": "C to 1 Ru (×3); H to 1 Ru", "bonded_on_the_clean_face": "C to 1 Ru (×3)", "bonds_to_the_slab_Å": {"C2–Ru(s)": [2.32], "H3–Ru(s)": [1.94], "C4–Ru(s)": [2.45], "C10–Ru(s)": [2.44]}, "own_bonds_Å": {"Ru1–C2": 2.23, "C2–H3": 1.16, "Ru1–C4": 2.19, "C2–C4": 1.49, "Ru1–C6": 2.19, "C4–C6": 1.44, "Ru1–C8": 2.19, "C6–C8": 1.43, "Ru1–C10": 2.19, "C2–C10": 1.49, "C8–C10": 1.44, "Ru1–C12": 2.19, "Ru1–C14": 2.19, "C12–C14": 1.43, "Ru1–C16": 2.17, "C14–C16": 1.43, "Ru1–C18": 2.18, "C16–C18": 1.44, "Ru1–C20": 2.19, "C12–C20": 1.43, "C18–C20": 1.43}, "bader_charge_e": 0.08, "bader_charges_e": {"Ru1": 0.64, "C2": -0.26, "C4": -0.2, "C6": -0.09, "C8": -0.09, "C10": -0.2, "C12": -0.1, "C14": -0.1, "C16": -0.1, "C18": -0.1, "C20": -0.1}, "work_function_eV": {"the_layer_alone": 5.28, "with_it": 4.05}, "wavenumbers_cm-1": "30 32 50 59 63 102 121 168 173 328 374 377 391 434 437 526 536 579 579 741 749 768 783 804 813 813 814 821 837 846 865 882 887 894 989 990 1007 1035 1042 1043 1047 1090 1099 1126 1234 1241 1294 1341 1343 1351 1372 1398 1399 2369 3110 3116 3127 3135 3140 3143 3147 3151 3156", "to_the_nearest_spectators_Å": ["H11–H(l) 2.42", "H5–H(l) 2.44", "H11–H(l) 3.13"], "structure_Å": "Ru1 0.00 0.00 4.11; C2 -0.08 -0.04 1.88; H3 -1.08 -0.62 1.89; C4 -0.02 1.36 2.38; H5 -0.84 2.07 2.37; C6 1.22 1.52 3.11; H7 1.57 2.46 3.54; C8 1.93 0.28 3.10; H9 2.91 0.11 3.53; C10 1.16 -0.70 2.38; H11 1.35 -1.77 2.36; C12 -1.75 -0.96 5.02; H13 -2.57 -1.39 4.44; C14 -1.66 0.39 5.47; H15 -2.40 1.17 5.31; C16 -0.42 0.55 6.17; H17 -0.05 1.46 6.64; C18 0.26 -0.72 6.14; H19 1.23 -0.94 6.59; C20 -0.56 -1.65 5.43; H21 -0.32 -2.69 5.23; Ru(s) -1.21 -0.68 -0.04; Ru(s) 0.15 1.67 -0.04; Ru(s) 1.49 -0.67 -0.04; H(l) 1.51 -3.78 1.03; H(l) -2.53 3.21 1.02; H(l) 4.17 -2.22 1.09"}, "run_times": ["a search for a fragment's layers with the learned potential PET-MAD (138 atoms): 2,236 s on 16 vCPUs (AMD EPYC).", "anneals by molecular dynamics, and relaxations with a learned potential, and not DFT (116 atoms): 110 s on one shared H100.", "relaxations with a learned potential, and not DFT, 2 runs (116 to 137 atoms): 1 to 2 s each on one shared H100.", "rev-vdW-DF2 relaxation of a slab in our DFT code, 12 runs (116 to 137 atoms): 65 to 1,835 s each on 16 vCPUs (AMD EPYC, AMD EPYC 9755, Intel Xeon).", "rev-vdW-DF2 single point on a slab in our DFT code, with a search for lower electronic states, 5 runs (116 to 137 atoms): 39 to 2,122 s each on 16 vCPUs (AMD EPYC, AMD EPYC 9755).", "a search for a fragment's poses with the learned potential PET-MAD (121 atoms): 428 s on 16 vCPUs (AMD EPYC).", "a search for a fragment's poses among spectators with the learned potential PET-MAD, 2 runs (137 atoms): 304 to 365 s each on 16 vCPUs (AMD EPYC).", "r²SCAN+rVV10 single point on a slab in our DFT code, with a search for lower electronic states, 2 runs (116 to 137 atoms): 326 to 949 s each on 16 vCPUs (AMD EPYC, AMD EPYC 9755).", "optB88-vdW single point on a slab in our DFT code, with a search for lower electronic states, 2 runs (116 to 137 atoms): 128 to 350 s each on 16 vCPUs (AMD EPYC, AMD EPYC 9755).", "RPBE single point on a slab in our DFT code, with a search for lower electronic states, 2 runs (116 to 137 atoms): 71 to 225 s each on 16 vCPUs (AMD EPYC, AMD EPYC 9755).", "rev-vdW-DF2 force constants of an adsorbate by finite differences in our DFT code, 4 runs (137 atoms): 2,454 to 4,128 s each on 16 vCPUs (AMD EPYC 9755)."]}